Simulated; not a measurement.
{"material": "amorphous Mg₃₆Al₃₃Si₃₁ oxide", "nominal_atomic_percent": {"Al": 13.33, "Mg": 14.55, "O": 59.6, "Si": 12.53}, "how_its_cells_were_made": "The learned potential PET-MAD-S 1.6 cooled 6 melts of about 103 atoms (starting temperature 3400 to 4000 K) at 76 to 88 K/ps, with its pressure corrected to DFT's, to 45% of their starting temperature, and then to 300 K in a few ps. VASP, in r²SCAN+rVV10 without spin, then relaxed each glass's atoms and volume at 0 K. Springs kept the hot anions from pairing. So fast a quench leaves more disorder than a real glass has, and the composition may really crystallise or unmix.", "cell": "Number 5 of 6. One cell's values scatter about the glass's.", "atoms_in_the_cell": {"Al": 14, "Mg": 15, "O": 62, "Si": 13}, "structure": {"method": "A learned potential's quench, last relaxed in r²SCAN+rVV10 by our DFT code.", "cubic_cell_side_angstrom": 10.607, "positions_angstrom": {"Al": [[6.42, 5.2, 5.07], [10.42, 6.19, 4.12], [4.84, 3.37, 7.15], [7.51, 10.03, 9.17], [8.22, 5.14, 8.86], [10.59, 3.99, 10.12], [6.55, 9.92, 4.09], [4.29, 5.29, 3.04], [8.9, 3.61, 3.91], [7.55, 2.18, 7.8], [1.34, 7.88, 2.34], [6.42, 2.09, 5.05], [3.16, 7.63, 7.6], [6.78, 3.99, 1.6]], "Mg": [[7.58, 0.69, 1.61], [8.6, 10.39, 6.52], [4.78, 9.3, 10.33], [5.18, 2.03, 2.33], [9.0, 5.98, 1.33], [10.11, 4.27, 6.84], [3.57, 0.79, 5.2], [10.42, 1.48, 8.48], [7.62, 8.46, 1.52], [5.94, 6.65, 7.25], [1.24, 9.04, 5.09], [2.28, 2.95, 3.81], [9.71, 10.4, 3.37], [2.83, 6.69, 10.56], [5.29, 2.73, 10.15]], "O": [[9.9, 4.73, 4.86], [2.58, 6.2, 8.62], [0.74, 4.08, 8.54], [8.3, 8.77, 8.18], [5.86, 4.63, 0.13], [10.52, 2.23, 10.3], [2.98, 4.82, 4.23], [3.04, 9.71, 4.32], [3.65, 9.89, 1.6], [8.41, 3.69, 7.94], [9.33, 6.12, 7.92], [0.55, 6.17, 2.46], [6.9, 9.8, 0.2], [1.34, 0.44, 8.42], [5.95, 10.26, 8.4], [1.95, 8.8, 6.95], [7.51, 1.41, 6.23], [1.26, 6.85, 4.86], [1.39, 8.03, 0.57], [1.7, 1.69, 5.12], [1.13, 3.59, 2.45], [0.46, 9.02, 3.24], [3.11, 5.39, 1.65], [8.97, 7.14, 3.84], [1.13, 5.08, 0.24], [3.04, 7.65, 2.74], [9.5, 0.99, 1.78], [4.77, 2.41, 5.65], [3.42, 1.54, 3.0], [9.74, 2.07, 4.17], [3.42, 3.72, 8.13], [7.08, 6.63, 1.09], [9.7, 7.93, 6.24], [5.5, 6.1, 3.94], [7.9, 9.8, 2.87], [3.51, 6.61, 6.19], [0.09, 8.09, 8.91], [7.68, 9.12, 5.29], [5.48, 10.31, 5.59], [3.14, 8.98, 9.1], [10.31, 10.55, 5.44], [10.38, 10.15, 10.45], [1.51, 0.83, 1.29], [4.88, 8.26, 7.32], [8.35, 4.35, 2.38], [5.91, 2.58, 8.33], [4.79, 7.22, 10.45], [5.62, 4.84, 6.61], [6.81, 6.23, 9.01], [1.63, 4.85, 6.46], [6.68, 2.31, 1.0], [3.66, 0.1, 7.21], [10.29, 2.28, 6.74], [9.39, 7.85, 0.69], [9.05, 4.8, 10.35], [4.06, 1.58, 0.52], [8.46, 0.82, 8.58], [7.39, 6.54, 5.87], [5.42, 8.93, 3.18], [7.27, 3.65, 4.72], [6.38, 1.11, 3.58], [5.29, 3.9, 2.6]], "Si": [[3.82, 9.02, 3.09], [1.55, 4.94, 1.78], [8.37, 7.67, 5.24], [5.09, 9.87, 7.08], [3.07, 0.84, 1.56], [0.11, 1.55, 5.39], [2.41, 5.82, 5.38], [2.39, 9.99, 8.02], [6.07, 6.24, 10.5], [0.02, 0.94, 0.69], [9.52, 7.71, 7.87], [2.16, 4.7, 8.03], [10.6, 8.54, 10.48]]}}, "density": {"method": "The volume that VASP's r²SCAN+rVV10 gave after the learned potential's quench.", "known_error": "It was 4% from the measured density (root mean square) in 45 oxide glasses and dense films.", "g_per_cm3": 2.92}, "thermal_conductivity": {"method": "Calculated by the harmonic theory of Allen and Feldman, in r²SCAN+rVV10 without spin, by our plane-wave PAW DFT code. That relaxed the cell's atoms again at its volume, to 0.003 eV/Å, and found its force constants by perturbation theory, at 500 eV and Γ. They were interpolated to 4×4×4 wavevectors, with the long-ranged forces of the Born charges. A mode's diffusivity sums its couplings to the others by the heat flux, and we gave that sum's delta function a Gaussian's standard deviation of 1.4 meV, which is four spacings of the lower half of the modes. The modes have Bose–Einstein statistics, and the structure is frozen at every temperature. Anharmonicity, the long free paths of sound waves, any electrons' heat and a film's interfaces are left out.", "known_error": "It usually reads low, and it failed its check on films. For about 55 bulk oxide glasses at room temperature, it gave a median 0.8 of the measured value, and 0.65 to 1.1 for eight in ten. About a quarter of those were measured as diffusivities, which we multiplied by our own heat capacities. For 19 oxide and nitride films the median was 0.8 too, but that range was 0.5 to 1.6, and it predicted the changes between one laboratory's films no better than assuming none. In–Zn and In–Ga–Zn oxides read 0.45 to 0.75, and no oxide of Hf or Zr could be checked. Other temperatures are nearly unchecked, and the cold values can be much lower still, as Si₃N₄'s was at 100 K.", "at_300_k_w_per_m_k": 1.23, "along_x_y_and_z_at_300_k_w_per_m_k": [1.24, 1.27, 1.17], "by_temperature_w_per_m_k": {"100 K": 0.551, "150 K": 0.819, "200 K": 1.01, "250 K": 1.13, "300 K": 1.23, "400 K": 1.34, "500 K": 1.41, "600 K": 1.45}}, "dielectric_response": {"method": "Perturbation theory in r²SCAN+rVV10 by our DFT code, on a shifted 2×2×2 mesh, with the ions' part from the harmonic modes at Γ. One soft mode can dominate that part in a cell.", "known_error": "These weren't themselves checked against measurements. In 356 oxide cells both constants were a median 2% above those of a method in VASP, whose static constant erred by about 25% against measured oxides. That one was 1.6 to 1.8 times too high for five of nine films with much La or Zr, and only 0.4 to 0.6 of the four highest measured constants, those of Nb₂O₅, SrTa₂O₆, LaLuO₃ and a bismuth borate.", "electronic_dielectric_constant": 2.66, "static_dielectric_constant": 7.71, "mean_born_charges_e": {"Al": 2.66, "Mg": 2.06, "O": -1.74, "Si": 3.07}}, "run_times": ["r²SCAN+rVV10 relaxation, perturbation theory with a field and Allen–Feldman sums in our DFT code (104 atoms): 412 s on 16 vCPUs (AMD EPYC)."]}